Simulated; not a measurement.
{"formula": "Y2Mg3Zn3", "space_group": "R3m", "property": "plasma frequency and Fermi velocity", "method": {"name": "r²SCAN", "program": "The DFT code and BoltzTraP2 26.3.1", "known_error": "In our tests on 28 metals, its plasma frequencies missed the measured ones by 13% in the median and were mostly too high, most of all in the magnets Fe and FeSn, at 1.7 and 2.6 times the measured."}, "notes": ["BoltzTraP2 interpolated the bands from 396 irreducible k-points. The sums over the Fermi surface are at 300 K, without spin–orbit coupling. The plasma frequency is Drude's, unscreened. All electrons are taken to have one mean free path λ, which isn't calculated. Correlations that make electrons heavier are left out."], "structure": {"cell": {"a": 4.886, "c": 23.968}, "sites": [["Y", "3a", 0, 0, 0], ["Y", "3a", 0, 0, 0.4855], ["Mg", "3a", 0, 0, 0.239], ["Mg", "3a", 0, 0, 0.6156], ["Mg", "3a", 0, 0, 0.7447], ["Zn", "3a", 0, 0, 0.1198], ["Zn", "3a", 0, 0, 0.3616], ["Zn", "3a", 0, 0, 0.8723]], "relaxed_in": "r²SCAN", "starting_structure": "a calculated one from the Materials Project"}, "values": {"plasma_frequency_eV": 4.61, "rms_fermi_velocity_1e5_m_per_s": 6.95, "resistivity_times_mean_free_path_1e-16_ohm_m2": 16.5, "lowest_plasma_frequency_eV": 4.51, "highest_plasma_frequency_eV": 4.66, "resistivity_times_mean_free_path_along_best_axis_1e-16_ohm_m2": 16.3, "resistivity_times_mean_free_path_along_worst_axis_1e-16_ohm_m2": 16.9}, "ground_state": {"method": "r²SCAN", "program": "dft", "energy_above_hull_meV_per_atom": 16, "magnetic_order": "none"}, "notes_on_the_results": {"notes": ["The plasma frequency is 4.66 eV in the ab plane and 4.51 along c, with a root mean square of 4.61. On their own k-mesh, these sums have 0.35 states per eV and atom at the Fermi level.", "The resistivity times λ is 16.3 × 10⁻¹⁶ Ω m² in the ab plane and 16.9 along c, with a harmonic mean of 16.5."]}, "run_times": {"this_property": ["r²SCAN single point with band energies (8 atoms, 256 k-points, bands at 58 k-points): 14 s on 4 vCPUs (AMD EPYC).", "r²SCAN single point with band energies, 4 runs (8 atoms, 256 k-points): from 11 s (bands at 144 k-points) to 13 s (bands at 320 k-points) on 16 vCPUs (AMD EPYC), summing to 48 s.", "BoltzTraP2, band interpolation and Boltzmann transport, 3 runs (8 atoms, 3 bands): from 6 s (58 irreducible k-points) to 7 s (144 irreducible k-points) on 4 vCPUs (Intel Xeon), summing to 19 s.", "Together these used 15 vCPU-minutes."]}}